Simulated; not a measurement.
{"formula": "BaZnO2", "space_group": "Pna2_1", "property": "effective masses", "method": {"name": "r²SCAN without spin–orbit coupling or phonons, as the bare bands' conductivity masses, averaged over each edge's carriers at 300 K", "program": "The DFT code and BoltzTraP2 26.3.1", "known_error": "We have no test on bands as narrow as its holes', whose masses depend strongly on the functional, and whose real carriers often hop as small polarons, while in our tests the electrons' masses of 12 semiconductors were 8% off HSE06's."}, "notes": ["A carrier's mass is the harmonic mean over directions.", "The distance to the next band is the least at one k-point, among the states within 0.1 eV of the edge.", "Coordinates of k are in the reciprocal axes of the conventional cell.", "The remaining notes are on the crystal's structure and ground state.", "The gap in r²SCAN is typically 20 to 30% too narrow, by our tests."], "caution": "The crystal's structure or ground state is in some doubt; see the notes after the results.", "values": {"electron_mass_mₑ": 0.38, "electron_masses_by_direction_mₑ": {"along a": 0.33, "along b": 0.4, "along c": 0.44}, "electron_density_of_states_mass_mₑ": 0.38, "effective_density_of_conduction_states_at_300_K_per_cm3": 5.9e+18, "conduction_bottom_at": "Γ", "distance_to_the_next_conduction_band_eV": 1.4, "hole_mass_mₑ": 6.1, "hole_masses_by_direction_mₑ": {"along c": 4.5, "along a": 6.8, "along b": 8.3}, "hole_density_of_states_mass_mₑ": 12, "effective_density_of_valence_states_at_300_K_per_cm3": 1e+21, "valence_top_at": "near k = (0.25, 0.5, 0.15)", "distance_to_the_next_valence_band_eV": 0.0}, "structure": {"cell": {"a": 6.34, "b": 7.34, "c": 5.863}, "sites": [["Ba", "4a", 0.1419, 0.1114, 0], ["Zn", "4a", 0.0762, 0.633, 0.0057], ["O", "4a", 0.0027, 0.4168, 0.8245], ["O", "4a", 0.1166, 0.1587, 0.4446]], "relaxed_in": "r²SCAN", "starting_structure": "a calculated one from the Alexandria database"}, "ground_state": {"method": "r²SCAN", "program": "dft", "energy_above_hull_meV_per_atom": 79, "magnetic_order": "none"}, "notes_on_the_results": {"notes": ["The remaining notes are on the crystal's structure and ground state.", "The crystal lies 79 meV per atom above another structure of this formula, a measured one (COD 1540010) in space group P3_121."]}, "run_times": {"this_property": ["r²SCAN single point with band energies, 2 runs (16 atoms, 36 k-points): 12 s (bands at 1 k-point) and 28 s (bands at 45 k-points) on 4 vCPUs (AMD EPYC).", "r²SCAN single point with band energies, 5 runs (16 atoms, 36 k-points): from 14 s (bands at 67 k-points) to 33 s (bands at 320 k-points) on 16 vCPUs (AMD EPYC), summing to 1.9 min.", "BoltzTraP2, band interpolation and Boltzmann transport (16 atoms, 7 bands, 591 irreducible k-points): 19 s on 4 vCPUs (AMD EPYC).", "Together these used 35 vCPU-minutes."]}}